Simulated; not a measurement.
{"formula": "Y2Mg3Al2", "space_group": "Cmmm", "property": "electric field gradients and quadrupole couplings", "method": {"name": "r²SCAN", "program": "dft", "known_error": "In our tests on 74 crystals, 83 quadrupole couplings of various elements lay typically 10% from the measured ones, and within 25% four times in five, though small ones can be far off."}, "notes": ["The gradients are for atoms at rest. Vzz is the tensor's principal value of largest size. A coupling is the size of eQVzz/h, for the isotope's tabulated quadrupole moment Q (Stone, IAEA, INDC(NDS)-0833, 2021). A site's number counts its element's sites in the structure's order."], "caution": "Some of these results are doubtful; see the notes after them.", "structure": {"cell": {"a": 4.44, "b": 21.441, "c": 3.509}, "sites": [["Y", "4i", 0, 0.1628, 0], ["Mg", "2a", 0, 0, 0], ["Mg", "4j", 0, 0.4247, 0.5], ["Al", "4j", 0, 0.2834, 0.5]], "relaxed_in": "r²SCAN", "starting_structure": "a calculated one from the Alexandria database"}, "values": {"sites": {"Y": {"Vzz_1e21_V_per_m2": -3.93, "asymmetry": 0.18}, "Mg1": {"Vzz_1e21_V_per_m2": -1.09, "asymmetry": 0.18, "isotope": "25Mg", "quadrupole_coupling_size_MHz": 5.25, "highest_NQR_line_MHz": 1.56}, "Mg2": {"Vzz_1e21_V_per_m2": -0.15, "asymmetry": 0.39, "isotope": "25Mg", "quadrupole_coupling_size_MHz": 0.734, "highest_NQR_line_MHz": 0.214}, "Al": {"Vzz_1e21_V_per_m2": 1.66, "asymmetry": 0.4, "Vzz_axis": "along c", "isotope": "27Al", "quadrupole_coupling_size_MHz": 5.9, "highest_NQR_line_MHz": 1.72}}}, "ground_state": {"method": "r²SCAN", "program": "dft", "energy_above_hull_meV_per_atom": 54, "magnetic_order": "none"}, "notes_on_the_results": {"notes": ["By Löwdin's projections, Al's p orbital along the axis of Vzz holds 0.78 electrons, and the two across it 0.86 each on average. These counts move charge from anions to cations, so they compare only between sites with like neighbours, and to about 0.03 electron. In our tests an imbalance of under 0.2 electron followed the gradient poorly.", "At Y, Mg1 and Mg2, a coarser mesh of k-points may change the gradient by up to a quarter, or by 0.04 × 10²¹ V/m² where it is small."]}, "run_times": {"this_property": ["r²SCAN single point with electric field gradients, 2 runs (7 atoms): 8 s (1,080 k-points) and 9 s (2,520 k-points) on 16 vCPUs (AMD EPYC).", "r²SCAN single point (7 atoms, 560 k-points): 11 s on 4 vCPUs (AMD EPYC).", "Together these used 5.3 vCPU-minutes."]}}